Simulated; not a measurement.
{"formula": "Na3SmY2S6", "space_group": "C2/m", "property": "refractive index and optical absorption", "method": {"name": "r²SCAN by independent particles, moved to HSE06's gap, without excitons, local fields, phonons or spin–orbit coupling", "program": "our DFT code", "known_error": "We have no test with 4f electrons held in the core, and in our tests on 54 other crystals with direct gaps over 1.2 eV, it missed the refractive index measured below the gap by 3% on average."}, "notes": ["The 4f electrons of Sm are held in the core, so every transition from or to them is missing, and the real crystal can absorb light below these onsets.", "The onsets share the error of HSE06's gap. In our tests on six semiconductors with 4f electrons in the core, HSE06's gap was narrower than the measured one, mostly an edge of absorption, by 0.35 eV on average and by up to 0.6.", "Coordinates of k are in the reciprocal axes of the conventional cell.", "The remaining notes are on the crystal's structure and ground state.", "Sm is calculated as trivalent, with its 4f electrons held in the core, so their moment and levels are left out. Its PAW file is pslibrary's, regenerated with an added f projector that was set by agreement with VASP.", "Sm's empty 4f level may really lie below the conduction band, and narrow the gap.", "The gap in r²SCAN is usually too narrow, unless a real 4f level lies inside it."], "values": {"refractive_index_at_long_wavelengths": 2.21, "electronic_permittivity": 4.88, "refractive_index_at_589_nm": 2.32, "refractive_index_at_589_nm_by_polarisation": {"perpendicular to the ab plane": 2.22, "along b": 2.36, "along a": 2.36}, "birefringence_at_long_wavelengths": 0.11, "birefringence_at_589_nm": 0.136, "abbe_number": 15, "onset_of_direct_absorption_at_1_per_μm_eV": 3.97, "onset_above_band_gap_eV": 0.76, "onset_of_direct_absorption_at_10_per_μm_eV": 4.03, "direct_absorption_at_589_nm_per_μm": 0, "efficiency_of_an_ideal_solar_cell_0.5_μm_thick_by_direct_absorption_percent": 0.1}, "structure": {"cell": {"a": 6.937, "b": 12.016, "c": 7.017, "beta": 109.26}, "sites": [["Na", "2a", 0, 0, 0], ["Na", "4g", 0, 0.3336, 0], ["Sm", "2d", 0, 0.5, 0.5], ["Y", "4h", 0, 0.1668, 0.5], ["S", "4i", 0.2383, 0, 0.7302], ["S", "8j", 0.2459, 0.3308, 0.7297]], "relaxed_in": "r²SCAN", "starting_structure": "a calculated one from the Alexandria database"}, "ground_state": {"method": "r²SCAN", "program": "our DFT code", "energy_above_hull_meV_per_atom": 1, "magnetic_order_without_4f_moments": "none"}, "notes_on_the_results": {"notes": ["Every transition is moved up by 0.57 eV, which makes the least direct gap 3.55 eV, as in HSE06. The band gap in HSE06 is 3.21 eV, and without phonons nothing is absorbed between the two.", "The transition across r²SCAN's least direct gap, at a point near k = (0, 0.85, 0), is forbidden or nearly so: its Kane energy 2|p|²/m is under 0.01 eV. The first transition at that point whose mean Kane energy is 1 eV or more lies 0.51 eV higher.", "Direct absorption that is under 1 per μm, but can still matter in a thick piece, begins at the least direct gap of 3.55 eV.", "The polarisations' onsets lie close together: their spread, from where one reaches 1 per μm to where all do, is 0.01 eV.", "Up to 11 eV, the mean ε₂, smoothed by 0.1 eV, has peaks of 8.7 at 4.6 eV and 9.5 at 7.1 eV."]}, "run_times": {"this_property": ["Our DFT code, HSE06 single point with band energies (12 atoms, 36 k-points, bands at 4 k-points): 98 s on 16 vCPUs (Intel Xeon).", "Our DFT code, r²SCAN single point with independent-particle optics (12 atoms, 63 k-points, 115 bands, k·p interpolation between the k-points): 2.0 min on 4 vCPUs (Intel Xeon).", "Our DFT code, r²SCAN single point with independent-particle optics (12 atoms, 63 k-points, 1 k-point for the optics, 39 empty bands): 32 s on 4 vCPUs (Intel Xeon).", "Together these used 36 vCPU-minutes."]}}